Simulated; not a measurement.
{"title": "Dissociative adsorption, on bare TiN(100): SiH₃(NSi₂H₆) dissociates at its bond to NSi₂H₆", "sort": "dissociative adsorption", "process": "Steps of this sort occur in chemical vapour and atomic layer deposition. These molecules and this surface are one of many combinations that were calculated for comparison, and need not be a working process.", "equation": "SiH₃(NSi₂H₆) → SiH₃* + NSi₂H₆*", "notation": "A star marks what is bound to the surface. NSi₂H₆ is disilylamido.", "surface": "bare TiN(100)", "molecules": ["SiH₃(NSi₂H₆), trisilylamine (TSA)"], "series": [{"series": "on several surfaces: SiH₃(NSi₂H₆) dissociates at its bond to NSi₂H₆", "what_changes": "the surface", "here": "bare TiN(100)"}, {"series": "on bare TiN(100): SiH₃L dissociates at its bond to L", "what_changes": "the ligand L", "here": "NSi₂H₆"}], "method": {"slab": "The slab was cut from the bulk crystal, with 4 atomic layers. The lowest 2 are held at the bulk's places. The cell has r²SCAN+rVV10's own lattice constants. For this record DFT relaxed all but the 52 held atoms of the slab's 104 (Ti₅₂N₅₂), in a periodic cell of 10.77 by 10.77 Å at 90° (1.16 nm²) that is 22.5 Å high.", "dft": "Plane-wave PAW DFT in our DFT code, with a cutoff of 510 eV (around which the plane waves fade out), a 3×3 mesh of k-points centred on Γ, Gaussian smearing of 0.2 eV and a dipole correction. Each gas is one molecule in a box, at the same cutoff. Structures were converged on r²SCAN+rVV10's own forces, to 0.03 eV/Å unless a doubt says otherwise, by our optimiser, in which a learned potential only chooses the next point. Each energy is then a single point with a search for lower electronic states, magnetic ones included. The values in rev-vdW-DF2 and RPBE are such single points on r²SCAN+rVV10's structures, and not those methods' own minima or saddles. RPBE has no dispersion term, so can put a state that dispersion binds, as it does a large adsorbed molecule, far too high.", "search": "Paths were searched with the potential PET-MAD (PET-MAD-S 1.6, learned from r²SCAN without spin), with D3(BJ) added. From 4 choices of reacting atoms it relaxed 200 poses with the bonds half made, tried to climb from 30 of them to saddles, and drove the bonds from 20 other starts, and found 40 paths, repeats included. The choices were of these sorts: with the molecule's Si brought to an N atom bonded to five Ti, and its N to a Ti atom bonded to five N; over one Ti atom; with the molecule's Si brought to a Ti atom bonded to five N, and its N to a Ti atom bonded to five N; with only the ligand brought to a Ti atom bonded to five N. A second learned potential made 150 further searches for saddles and relaxed 200 poses of the adsorbed gas. The path that is given began as the second potential's proposal. 3 of the lowest paths were then tried in DFT. The record gives one that runs downhill from the gas if there is one, and otherwise the lowest, preferring those without side reactions. A lower path, or another reaction altogether, may exist. Any barrier between the gas and the path's start wasn't searched for in DFT.", "warnings": "The optimiser's points go through the program's interface for dynamics, which can warn of a trajectory's energy whenever the search jumps to an unrelated structure. A real change of electronic state at a given structure shows against its single point, and is then listed as a doubt."}, "known_errors": ["This sort of step missed our check against measurements. Against 10 barriers from the gas to the dissociation of H₂, CH₄ and NH₃ on elemental metals, derived from experiments, r²SCAN+rVV10 was off by 0.34 eV on average (55% of their mean size), and too low in 9. Of 24 differences over 0.3 eV between those cases, r²SCAN+rVV10 had the right sign in 24, and was off by 0.26 eV (35%) on average. Most of the references are for a rigid face, where ours relaxes. That of H₂ on Ru is on the way in from the gas, where ours is a later saddle. No precursor was checked.", "In 97 random steps of this kind, searched with one potential, a second search with twice the tries found a path more than 0.1 eV lower, or one with no barrier, in 16, where barriers averaged 0.9 eV. Three slower ones hadn't ended, and neither search can find a mechanism that wasn't among its routes.", "On our structures, mostly of non-metals, VASP's single points repeated 133 of r²SCAN+rVV10's barriers to 0.008 eV on average (1% of their mean size), and 159 reaction energies to 0.012 eV (1%). A finer k-mesh moved such values by under 0.01 eV on average (under 1%), and by 0.17 eV at most.", "Reactions weren't tested so.", "Energies are electronic ones, extrapolated to no smearing, with no zero-point, thermal or entropy terms and no spin–orbit coupling. They hold for this slab and coverage, and the slab's size wasn't varied for this case."], "doubts": ["Some of these results are doubtful; see the notes after them."], "reacting_bonds": {"site_and_mechanism": "over one Ti atom", "bonds_to_break": ["Si105–N110"], "pairs_that_the_search_drew_together": ["Si105–Ti82", "N110–Ti82"]}, "outcome": "No saddle was found, and the barrier is unknown. The path's start and end are nearly one structure, at -1.87 eV from the reactants apart, and the way there wasn't calculated.", "values": [{"quantity": "barrier", "definition": "No saddle was found, in r²SCAN+rVV10. The other methods didn't test that.", "eV": null}, {"quantity": "reaction energy", "definition": "The energy of the path's end less that of the reactants apart. It's negative where the step releases energy. The product is the minimum in which this path ends, and may not be the lowest.", "eV": null, "withheld_because": ["The path's end isn't the equation's product, since Si105–N110 formed again as it relaxed."]}, {"quantity": "reaction energy to the lowest product found", "definition": "The same equation's energy, to the lowest product of a separate search over sites and conformers, which a learned potential proposed and DFT relaxed. No path to that product was calculated. This case's series take this value. Its route or site, before it relaxed: with the molecule's Si brought to an N atom bonded to five Ti, and its N to a Ti atom bonded to five N. In it Ti90 is bonded to N98, N77, N99, N103, N110 and N100; N100 is bonded to Si105, Ti90, Ti88, Ti91, Ti87 and Ti65; Si105 is bonded to H108, H106, H107, N100 and Ti88; N110 is bonded to Si109, Si111 and Ti90.", "eV": {"r²SCAN+rVV10": -1.86, "rev-vdW-DF2": -1.52, "RPBE": 0.19}, "agreement": "The slab's 2 methods with dispersion agree on the sign, and span 0.34 eV, or 18% of r²SCAN+rVV10's value. RPBE, without dispersion, has the opposite sign to r²SCAN+rVV10."}], "notes": ["rev-vdW-DF2's values are less sure, since the program warned of the path's end (density in vacuum).", "RPBE's values are less sure, since the program warned of the path's end (density in vacuum)."], "states": {"about": "All of these are r²SCAN+rVV10's, unless a key names another method. An atom's number is its place in the cell, and a bonded neighbour is any atom within about 1.3 times the sum of the covalent radii, which at a saddle can be a mere contact. Where a molecule has no bound empty level, its LUMO is a state of its box. A d band's centre is taken from 10 eV below the Fermi level to 5 eV above. The dipole is the whole cell's, and is positive where its positive end is on top.", "in_order": [{"state": "the surface before the step", "is": "a minimum", "bonded_neighbours_Å": {"Ti82": "N69 2.00, N104 2.12, N95 2.12, N103 2.12, N94 2.12"}, "bader_charges_e": {"Ti82": 1.84}, "work_function_eV": 2.79, "d_band_centres_from_the_fermi_level_eV": {"Ti82": 0.6}, "dipole_e_Å": -0.14}, {"state": "the arriving gas", "is": "a molecule of Si₃NH₉", "lengths_Å": {"Si105–N110": 1.73}, "bonded_neighbours_Å": {"Si105": "H108 1.48, H107 1.48, H106 1.48, N110 1.73", "N110": "Si109 1.73, Si105 1.73, Si111 1.73"}, "bader_charges_e": {"Si105": 2.91, "N110": -2.41}, "homo_lumo_gap_eV": {"r²SCAN+rVV10": 5.72}}, {"state": "the path's end", "is": "a minimum", "lengths_Å": {"Si105–N110": 2.08, "Si105–Ti82": 3.0, "N110–Ti82": 2.25}, "bonded_neighbours_Å": {"Ti82": "N94 2.03, N69 2.07, N103 2.12, N95 2.13, N104 2.21, N110 2.25", "Si105": "H106 1.50, H107 1.50, H108 1.63, N104 1.74, N110 2.08", "N110": "Si109 1.74, Si111 1.74, Si105 2.08, Ti82 2.25"}, "bader_charges_e": {"Ti82": 1.88, "Si105": 2.91, "N110": -2.3, "sum over the atoms from the gas": 0.04}, "work_function_eV": 3.15, "dipole_e_Å": -0.4, "other_bonds_since_the_reactants": "Ti79–H108 and N104–Si105 formed"}]}, "structures": {"about": "Positions in Å of the reacting groups and the atoms that hold them, with the vacuum along +z. The slab is periodic in its plane, so two bonded atoms may be printed a cell apart. The minima and saddles are r²SCAN+rVV10's.", "the path's end": "N69 9.94 4.14 10.23; Ti79 9.10 8.38 12.31; Ti82 9.95 4.04 12.30; N94 10.36 2.05 12.36; N95 12.02 4.57 12.35; N103 7.86 3.73 12.35; N104 9.53 6.20 12.47; Si105 9.51 6.30 14.21; H106 10.83 6.59 14.85; H107 8.15 6.06 14.82; H108 9.19 7.90 14.21; Si109 11.49 3.85 15.13; N110 9.91 4.28 14.53; Si111 8.61 3.28 15.13; H112 12.13 2.67 14.43; H113 12.46 4.97 15.09; H114 11.39 3.38 16.54; H115 7.28 3.93 15.08; H116 8.48 1.94 14.43; H117 8.88 2.88 16.54"}, "notes_on_the_results": {"doubts": ["The program warned of the electronic state or energy of the lowest product (density in vacuum).", "The program warned of the lowest product in rev-vdW-DF2 (density in vacuum).", "The program warned of the lowest product in RPBE (density in vacuum).", "The program warned of the electronic state or energy of the path's end (density in vacuum)."]}, "run_times": ["search for the step's paths with the learned potential PET-MAD and D3(BJ) (117 atoms): 2,453 s on 16 vCPUs (AMD EPYC).", "first guesses at the step's saddles with the learned potential PET-MAD and D3(BJ) (117 atoms): 338 s on 16 vCPUs (AMD EPYC).", "searches for saddles and their ends with a learned potential, and not DFT, 3 runs (117 atoms): 12 to 157 s each on one shared H100.", "turning groups about their bonds, with no energies: 3 s on 4 vCPUs (AMD EPYC).", "relaxations with a learned potential, and not DFT, 2 runs (117 atoms): 26 to 30 s each on one shared H100.", "checks of the proposed structures with the learned potential PET-MAD and D3(BJ), 2 runs (117 atoms): 18 to 128 s each on 8 vCPUs (AMD EPYC, Intel Xeon).", "r²SCAN+rVV10 relaxation in our DFT code, with the learned potential PET-MAD choosing the steps, 7 runs (104 to 117 atoms): 162 to 453 s each on 16 vCPUs (AMD EPYC, Intel Xeon).", "r²SCAN+rVV10 single point in our DFT code, with a search for lower electronic states, 8 runs (104 to 117 atoms): 523 to 2,498 s each on 16 vCPUs (AMD EPYC, Intel Xeon).", "r²SCAN+rVV10 relaxation of a molecule in our DFT code, with the learned potential PET-MAD choosing the steps (13 atoms): 63 s on 8 vCPUs (Intel Xeon).", "r²SCAN+rVV10 single point of a molecule in our DFT code, with a search for lower electronic states (13 atoms): 27 s on 8 vCPUs (AMD EPYC).", "r²SCAN+rVV10 search for saddles and their ends in our DFT code, with the learned potential PET-MAD choosing the steps (117 atoms): 16,665 s on 16 vCPUs (Intel Xeon).", "search for the lowest product with the learned potential PET-MAD and D3(BJ) (117 atoms): 397 s on 16 vCPUs (AMD EPYC).", "rev-vdW-DF2 single point in our DFT code, with a search for lower electronic states, 3 runs (104 to 117 atoms): 488 to 614 s each on 16 vCPUs (AMD EPYC, AMD EPYC 9755).", "RPBE single point in our DFT code, with a search for lower electronic states, 3 runs (104 to 117 atoms): 362 to 844 s each on 16 vCPUs (AMD EPYC, AMD EPYC 9755, Intel Xeon Platinum 8488C).", "rev-vdW-DF2 single point of a molecule in our DFT code, with a search for lower electronic states (13 atoms): 29 s on 8 vCPUs (AMD EPYC).", "RPBE single point of a molecule in our DFT code, with a search for lower electronic states (13 atoms): 21 s on 8 vCPUs (Intel Xeon).", "r²SCAN+rVV10 force constants by finite differences in our DFT code, 2 runs (104 to 117 atoms): 924 to 4,803 s each on 16 vCPUs (AMD EPYC).", "r²SCAN+rVV10 force constants by finite differences in our DFT code (13 atoms): 478 s on 8 vCPUs (AMD EPYC)."]}